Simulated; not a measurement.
{"formula": "CaAl2Te4", "space_group": "P4/nbm", "property": "effective masses", "method": {"name": "r²SCAN+rVV10 without spin–orbit coupling or phonons, as the bare bands' conductivity masses, averaged over each edge's carriers at 300 K", "program": "The DFT code and BoltzTraP2 26.3.1", "known_error": "In our tests against HSE06 with spin–orbit coupling, r²SCAN's mean masses were 8% off for the electrons of 12 semiconductors and 13% off for the holes of nine, which were mostly too light."}, "notes": ["A carrier's mass is the harmonic mean over directions.", "The distance to the next band is the least at one k-point, among the states within 0.1 eV of the edge.", "Spin–orbit coupling on its heavy atoms can change the masses markedly.", "Coordinates of k are in the reciprocal axes of the conventional cell.", "The remaining notes are on the crystal's structure and ground state.", "The gap in r²SCAN+rVV10 is typically 20 to 30% too narrow, by our tests.", "With spin–orbit coupling a gap in r²SCAN+rVV10 is usually too narrow, so it needn't be nearer the real one than the gap without."], "structure": {"origin_choice": 2, "cell": {"a": 8.08, "c": 6.703}, "sites": [["Ca", "2a", 0.25, 0.25, 0], ["Al", "2c", 0.75, 0.25, 0], ["Al", "2d", 0.75, 0.25, 0.5], ["Te", "8m", 0.0725, 0.9275, 0.2474]], "relaxed_in": "r²SCAN+rVV10", "starting_structure": "a calculated one, made by putting other elements into a structure from the Materials Project or the Crystallography Open Database and relaxing it with the learned potential PET-OMat"}, "values": {"electron_mass_mₑ": 0.29, "electron_masses_by_direction_mₑ": {"in the ab plane": 0.33, "along c": 0.24}, "electron_density_of_states_mass_mₑ": 0.29, "effective_density_of_conduction_states_at_300_K_per_cm3": 3.9e+18, "conduction_bottom_at": "Γ", "distance_to_the_next_conduction_band_eV": 1.01, "hole_mass_mₑ": 0.55, "hole_masses_by_direction_mₑ": {"in the ab plane": 0.45, "along c": 1.0}, "hole_density_of_states_mass_mₑ": 1.6, "effective_density_of_valence_states_at_300_K_per_cm3": 5e+19, "valence_top_at": "near k = (0.25, 0.25, 0)", "distance_to_the_next_valence_band_eV": 0.04}, "ground_state": {"method": "r²SCAN+rVV10", "program": "dft", "energy_above_hull_meV_per_atom": 7, "magnetic_order": "none"}, "run_times": {"this_property": ["r²SCAN+rVV10 single point with band energies, 6 runs (14 atoms, 24 k-points): from 10 s (bands at 24 k-points) to 21 s (bands at 320 k-points) on 16 vCPUs (AMD EPYC), summing to 1.7 min.", "r²SCAN+rVV10 single point with band energies (14 atoms, 24 k-points, bands at 1 k-point): 11 s on 4 vCPUs (AMD EPYC).", "BoltzTraP2, band interpolation and Boltzmann transport (14 atoms, 5 bands, 609 irreducible k-points): 10 s on 4 vCPUs (AMD EPYC).", "Together these used 29 vCPU-minutes."]}}